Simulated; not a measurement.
{"formula": "V3As", "space_group": "Pm-3n", "property": "relaxed structure and formation energy", "method": {"name": "r²SCAN", "program": "dft", "known_error": "On compounds other than oxides and halides in our tests, it missed measured formation enthalpies by 0.06 eV per atom and volumes by 1.6% on average. Its competing phases and elements may have used any of our builds. Put on one zero, their energies agreed within 0.13 meV per atom in nine of ten, but about one magnetic run in fifty ended in another state."}, "notes": ["A learned potential took the relaxation's first steps, and DFT finished it. No distortion of lower symmetry was looked for, except any that an order of spins or orbitals brings, so the crystal may be unstable against one.", "In our tests the cohesive energies of 22 transition metals missed by 0.4 eV per atom on average, and a compound carries its elements' errors in proportion.", "The states at the Fermi level are averaged over about 0.1 eV.", "The formation energy is relative to bcc V and black As (not its usual form)."], "structure": {"cell": {"a": 4.704}, "sites": [["V", "6c", 0.25, 0, 0.5], ["As", "2a", 0, 0, 0]], "relaxed_in": "r²SCAN", "before_relaxation": {"source": "a calculated one from the Materials Project", "space_group": "Pm-3n", "cell": {"a": 4.711}, "sites": [["V", "6c", 0.25, 0, 0.5], ["As", "2a", 0, 0, 0]]}}, "values": {"formation_energy_eV_per_atom": -0.527, "energy_above_hull_meV_per_atom": 0, "cohesive_energy_eV_per_atom": 4.75, "band_gap_eV": 0.0, "states_at_fermi_level_per_eV_per_atom": 0.4, "unenhanced_sommerfeld_coefficient_mJ_per_K2_per_mol_of_atoms": 0.95, "density_g_per_cm3": 7.26, "volume_Å3_per_atom": 13.01, "magnetic_order": "none", "dimensions_of_bonding": 3, "is_polar": false, "nearest_neighbours_Å": {"V–V": 2.35, "V–As": 2.63}, "neighbours": {"V": "10 V (2 at 2.35 and 8 at 2.88 Å) and 4 As at 2.63 Å", "As": "12 V at 2.63 Å [AsV₁₂ icosahedron]"}, "lowest_mixture_of_other_formulas": [{"formula": "V2As", "space_group": "Pmmn", "share_of_atoms": 0.75, "formation_energy_eV_per_atom": -0.574, "structure_is_by_analogy": true}, {"formula": "V", "share_of_atoms": 0.25}], "energy_above_that_mixture_meV_per_atom": -96}, "measured": ["Measured: band gap 0 eV (A15, a metal, no gap)."], "notes_on_the_results": {"notes": ["The hull is built from a list of measured and predicted phases of these elements, in the same method. Most of those were relaxed by a learned potential and then loosely by DFT, which in a few left the potential's cell as it was. Where a further search of such a phase's structure and magnetic order ended lower and lowers the hull, that result counts.", "Through its 4 As, V shares edges with 10 V, and corners with 24 V (V–As–V 114 to 180°).", "Learned potentials relaxed some other structures of this formula and put them higher, and DFT didn't calculate them. The nearest are in space groups Cmcm and C2/c, and are estimated to lie about 80 and 95 meV per atom higher.", "The relaxed crystal is itself among the listed phases, one from the Materials Project, and the Materials Project or the COD lists a sample in its space group.", "No lower state came from starting with parallel or opposed spins."]}, "run_times": {"relaxation_and_ground_state": ["r²SCAN single point, 8 runs (8 atoms): from 3 s (500 k-points, light settings) to 11 s (500 k-points, spin-polarised, light settings) on 4 vCPUs (AMD EPYC), summing to 46 s.", "r²SCAN single point, 3 runs (16 atoms, spin-polarised, light settings): from 6 s (6×6×6 k-mesh) to 8 s (250 k-points) on 16 vCPUs (AMD EPYC), summing to 21 s.", "r²SCAN relaxation, 2 runs (8 atoms): 5 s (256 k-points, 4 steps) and 5 s (500 k-points, 2 steps) on 4 vCPUs (AMD EPYC).", "r²SCAN single point with band energies, 2 runs (8 atoms, 500 k-points, bands at 85 k-points): 9 to 10 s each on 4 vCPUs (AMD EPYC).", "Together these used 11 vCPU-minutes."]}}